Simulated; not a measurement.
{"property": "formation energy and charge levels of a defect in a 2D semiconductor or insulator", "host": "monolayer PtS₂ (1T)", "formula": "PtS2", "defect": "Ni on a site of Pt", "symbol": "Ni_Pt", "series": ["Atoms on a site of Pt, in monolayer PtS₂, with what is put in changing", "Monolayers with Ni on the site of a cation, with the host changing"], "method": "Plane-wave PAW DFT in our DFT code, on a free-standing monolayer that repeats only in its plane, with no symmetry and no vibrations. r²SCAN+rVV10 made 75 rough relaxations in a cell of 36 sites at one k-point, from different sites, remade bonds, random moves and net spins, and from the lowest neutral shapes among 120 relaxations in the learned potential PET-MAD and in another. r²SCAN+rVV10 relaxed the lowest few at each charge in the main cell of 75 sites at Γ, and HSE06, which has no dispersion here, relaxed the lowest few of those, and each charge's shape at the next. r²SCAN+rVV10 also tried HSE06's lowest. rev-vdW-DF2 relaxed only r²SCAN+rVV10's lowest, or failing that HSE06's. Each of these three functionals has its own lattice, which is held. Forces were brought under 0.025 eV/Å. The charges from −2 to +2 were tried. The screened hybrid is a single point on HSE06's structure. It is r²SCAN with a share of exact exchange that follows the sheet's calculated screening, from 7% at short range to 100% at long range. Spin–orbit coupling is only in the values that name it, which are single points with any moment along the normal. Each listed charge's lowest state in the main cell was tested by our DFT code's search for lower electronic states. A charged cell is corrected to a lone defect by our own form of the dielectric-slab correction (after Komsa and others, Phys. Rev. X 4, 031044), with r²SCAN+rVV10's static polarisabilities and the far atoms' potentials.", "lab_check_and_known_error": "This kind missed its lab check for levels, sites and ionisation energies, and passed it for the type of doping. The levels were measured by tunnelling in Mo and W dichalcogenides on substrates, while these sheets are free, and are themselves uncertain by 0.1 to 0.35 eV. With spin–orbit shifts added, HSE06's one-electron levels missed 21 measured depths by 0.30 eV on average (14% of the gap, against a mark of 10%), mostly by being shallower, and ordered 87% of clearly different pairs rightly. Its charge transition levels missed 12 by 0.29 eV (15%), the screened hybrid's by 0.27 (14%), and both ordered only 55% rightly. HSE06 had the measured type of doping in 24 of 26 cases, and the site, shape or spin in 10 of 14, some of them measured on thicker crystals, and two hosts' ionisation energies missed by 3% on average. Before doubtful measurements were set aside those were 25 of 29, 10 of 15 and, for three hosts, 6%. No formation energy was checked against a measurement. In r²SCAN+rVV10, and mostly in Mo and W dichalcogenides, a cell about twice as large moved formation energies and levels by 0.02 eV on average (under 1% of the mean energy or gap), though a shallow carrier's can move by 0.2. In that functional VASP repeated 49 formation energies to 0.02 eV on average (0.7% of their mean size), and 99 levels to under 0.01 eV (0.3% of the gap). In 59 cases from across this kind, a search with three times the starts found an HSE06 state that was over 0.1 eV lower (4% of a typical gap) at 10 of 195 charges, by up to 0.85 eV, though at none in a Mo or W dichalcogenide.", "definitions": "A defect counts as named while its guests stay near their sites and no other atom leaves its own by most of a bond. Other defects of the same atoms, such as swaps, weren't searched in full. Charge transition levels are thermodynamic, between the lowest shapes and spins found at each charge, and include the weakly screened energy of charging a sheet in vacuum. Of the band gaps, only the screened hybrid's and G₀W₀'s have that energy too, so a level just beyond another method's edge (a negative depth) can be inside a free sheet's gap. The screened hybrid's depths can be a few tenths of an eV too large, as its gap is mostly wider than G₀W₀'s and lacks spin–orbit coupling. A substrate or a dielectric would narrow the gap, and make donors and acceptors shallower. A carrier spreads over the cell if its mean weight on the outer half of the atoms is over 60% of that on all. A charge that is only such a carrier isn't counted, and a method that doesn't hold a charge has no value for its levels. A defect that is positive at mid-gap acts as a donor, and one that is negative as an acceptor, while a neutral one may still be a deep trap. There two charges are given where a level lies within 0.1 eV, and a neutral defect's spread carrier counts as given up. The screening length is 2π times the in-plane polarisability. One-electron levels are Kohn–Sham eigenvalues above that method's valence band, aligned by the far atoms with no charge correction. They're among the ten bands on either side of the last filled one, less those that spread over the cell. Without spin or spin–orbit coupling each holds two electrons. HSE06's solid reservoirs have r²SCAN+rVV10's cells, which are scaled to its own minimum unless they hold layers, chains or molecules. In a limit that is rich in one of the host's elements, the monolayer sets the other's, and no further compound is considered. A method in which the monolayer is unstable against its elements has no such limits. Heights count from the bent sheet, and nearest atoms are in Å from the defect's middle, with z along the normal. Moments are Hirshfeld's. A small v is a vacancy.", "notes": ["HSE06 suits metals poorly, so its formation energies that rest on metallic Pt are less sure, though the levels don't rest on that. In HSE06, r²SCAN+rVV10 and rev-vdW-DF2 that metal has a cohesion of about 4.9, 6.1 and 5.9 eV an atom.", "The functionals differ over magnetic metals, and HSE06 suits them least, so formation energies from metallic Ni are less sure, though the levels don't rest on that. In HSE06, r²SCAN+rVV10 and rev-vdW-DF2 that metal has 0.9, 0.7 and 0.6 μB, and a cohesion of 3.4, 4.8 and 4.9 eV an atom.", "Ni_Pt(+1) has opposed moments in HSE06, which favours them, so it may be a broken-symmetry stand-in for the true spin state. Its largest moment is 0.6 μB there, and 0.0 in r²SCAN+rVV10.", "In HSE06 the level to the charge +2 lies well inside the valence band, and isn't listed.", "In the screened hybrid the charge +1 is stable over less than 0.15 eV, which is within the method's error."], "host_values": {"lattice_constants_Å": {"HSE06": [3.525], "r²SCAN+rVV10": [3.524], "rev-vdW-DF2": [3.551]}, "bonds_in_HSE06_Å": {"Pt–S": [2.38]}, "band_gap_eV": {"HSE06": 2.69, "screened hybrid": 3.16, "r²SCAN+rVV10": 2.06, "rev-vdW-DF2": 1.76, "r²SCAN+rVV10 with spin–orbit coupling": 2.02, "G₀W₀ from r²SCAN, on HSE06's structure": 3.03}, "valence_band_from_the_vacuum_eV": {"HSE06": -7.02, "screened hybrid": -7.26, "r²SCAN+rVV10": -6.68, "rev-vdW-DF2": -6.56, "r²SCAN+rVV10 with spin–orbit coupling": -6.6}, "static_screening_length_in_r²SCAN+rVV10_Å": 37.1, "carriers_trapped_by_the_perfect_sheet": {"about": "In the same cells and methods, the sheet with no defect was searched for a pair of holes or of electrons that traps itself, from joined atoms and broken bonds, and in HSE06 for a single carrier, from a few distortions. A positive depth means that they are lower trapped than in the band, and a negative one that the state is metastable. No barrier to trapping was calculated, and none of this was checked against a measurement.", "states": [{"carriers": "an electron", "structure_in_HSE06": "No bond is made or broken. The largest moment is 0.37 μB, on Pt.", "transition": "(0/-1)", "below_the_conduction_band_eV": {"HSE06": -0.29, "screened hybrid": 0.0}}, {"carriers": "a hole", "structure_in_HSE06": "No bond is made or broken. The largest moment is 0.27 μB, on S.", "transition": "(+1/0)", "above_the_valence_band_eV": {"HSE06": -0.38}}]}, "formation_energy_eV_per_formula_unit": {"HSE06": -1.43, "r²SCAN+rVV10": -1.1, "rev-vdW-DF2": -0.99}}, "formation_energy_when_neutral_eV": {"from fcc Ni and fcc Pt": {"HSE06": 0.9, "r²SCAN+rVV10": 0.47, "rev-vdW-DF2": 0.45}, "on the two limits": "They are lower bounds, since a guest's own compounds with the host's elements may form first, which can raise them by several eV.", "Pt-rich, with Ni from fcc Ni": {"HSE06": 0.9, "r²SCAN+rVV10": 0.47, "rev-vdW-DF2": 0.45}, "S-rich, with Ni from fcc Ni": {"HSE06": -0.54, "r²SCAN+rVV10": -0.64, "rev-vdW-DF2": -0.54}}, "charge_with_the_Fermi_level_at_mid_gap": {"HSE06": "0", "screened hybrid": "0", "r²SCAN+rVV10": "0", "rev-vdW-DF2": "0"}, "charges_stable_within_the_gap": {"HSE06": [0, -1], "screened hybrid": [1, 0, -1]}, "charge_transition_levels": [{"transition": "(+1/0)", "from_the_vacuum_eV": {"HSE06": -7.15, "screened hybrid": -7.19, "r²SCAN+rVV10": -7.0, "r²SCAN+rVV10 with spin–orbit coupling": -6.97}, "above_the_valence_band_eV": {"HSE06": -0.13, "screened hybrid": 0.07, "r²SCAN+rVV10": -0.33, "r²SCAN+rVV10 with spin–orbit coupling": -0.37}, "below_the_conduction_band_eV": {"HSE06": 2.82, "screened hybrid": 3.09, "r²SCAN+rVV10": 2.39, "r²SCAN+rVV10 with spin–orbit coupling": 2.39}}, {"transition": "(0/-1)", "from_the_vacuum_eV": {"HSE06": -5.25, "screened hybrid": -5.07, "r²SCAN+rVV10": -4.91, "rev-vdW-DF2": -4.81, "r²SCAN+rVV10 with spin–orbit coupling": -4.92}, "above_the_valence_band_eV": {"HSE06": 1.76, "screened hybrid": 2.19, "r²SCAN+rVV10": 1.77, "rev-vdW-DF2": 1.75, "r²SCAN+rVV10 with spin–orbit coupling": 1.68}, "below_the_conduction_band_eV": {"HSE06": 0.92, "screened hybrid": 0.97, "r²SCAN+rVV10": 0.3, "rev-vdW-DF2": 0.01, "r²SCAN+rVV10 with spin–orbit coupling": 0.33}}, {"transition": "(-1/-2)", "caution": "Some of these results are doubtful; see the notes after them.", "from_the_vacuum_eV": {"HSE06": -4.25, "screened hybrid": -4.05, "r²SCAN+rVV10": -3.88, "rev-vdW-DF2": -3.75, "r²SCAN+rVV10 with spin–orbit coupling": -3.88}, "above_the_valence_band_eV": {"HSE06": 2.77, "screened hybrid": 3.21, "r²SCAN+rVV10": 2.8, "rev-vdW-DF2": 2.82, "r²SCAN+rVV10 with spin–orbit coupling": 2.72}, "below_the_conduction_band_eV": {"HSE06": -0.08, "screened hybrid": -0.05, "r²SCAN+rVV10": -0.74, "rev-vdW-DF2": -1.06, "r²SCAN+rVV10 with spin–orbit coupling": -0.71}, "notes_on_the_results": {"caution": ["In the screened hybrid the perfect sheet's own level for trapped electrons is deeper than this one or within 0.2 eV of it, so in this step the defect holds them little better, if at all."]}}], "agreement_of_the_methods": "HSE06, r²SCAN+rVV10 and rev-vdW-DF2 agree on the sign of the formation energy from the elements, and span 0.45 eV, or 50% of the largest. HSE06, screened hybrid, r²SCAN+rVV10 and rev-vdW-DF2 agree on its charge at mid-gap. From the vacuum, the 3 functionals' (+1/0) levels span 0.19 eV, or 7% of HSE06's gap. From the vacuum, the 4 functionals' (0/-1) levels span 0.44 eV, or 16% of HSE06's gap. From the vacuum, the 4 functionals' (-1/-2) levels span 0.50 eV, or 19% of HSE06's gap.", "states": [{"charge": 1, "method": "HSE06", "net_spin_μB": 1, "structure": "One Ni lies on a site of Pt, with 6 S at 2.28 Å.", "largest_moments_μB": ["Ni -0.58", "S 0.23", "S 0.23", "S 0.23", "S 0.23", "S 0.22", "S 0.22"], "Bader_charges_e": ["Ni +0.72"], "one_electron_levels_in_the_gap_eV": {"HSE06": ["2.42 (×2): up, empty, 47% on S, 41% on Ni, 11% on Pt", "2.65: up, empty, 59% on S, 40% on Pt", "0.51: down, empty, 89% on S, 7% on Pt", "1.74 (×2): down, empty, 71% on S, 21% on Ni, 8% on Pt"], "r²SCAN+rVV10 with spin–orbit coupling": ["0.02: empty", "1.51 (×4): empty"]}, "charge_correction_eV": 0.81, "nearest_atoms": ["Ni 0.00 0.00 0.00", "S 0.00 1.96 1.15", "S 1.70 0.98 -1.15", "S 1.70 -0.98 1.15", "S -1.70 -0.98 1.15", "S 0.00 -1.96 -1.15", "S -1.70 0.98 -1.15", "Pt -1.76 3.05 0.00", "Pt 1.76 -3.05 0.00", "Pt 3.52 0.00 0.00", "Pt 1.76 3.05 0.00", "Pt -1.76 -3.05 0.00", "Pt -3.52 0.00 0.00"], "next_states_found": [{"higher_by_eV": {"HSE06": 0.84}, "net_spin_μB": 3, "structure": "One Ni lies 0.14 Å along the normal and 0.15 Å sideways from a site of Pt, with 5 S at 2.23 (×2), 2.26 (×2) and 2.38 Å. From it, that site's other neighbours are 1 S at 2.90 Å."}]}, {"charge": 0, "method": "HSE06", "net_spin_μB": 0, "structure": "One Ni lies on a site of Pt, with 6 S at 2.28 Å.", "Bader_charges_e": ["Ni +0.73"], "one_electron_levels_in_the_gap_eV": {"HSE06": ["0.02: filled, 88% on S, 9% on Pt", "2.25 (×2): empty, 58% on S, 32% on Ni, 10% on Pt"], "r²SCAN+rVV10 with spin–orbit coupling": ["1.49 (×4): empty"]}, "nearest_atoms": ["Ni 0.00 0.00 0.00", "S 0.00 1.94 1.19", "S 1.68 0.97 -1.19", "S 1.68 -0.97 1.19", "S -1.68 -0.97 1.19", "S 0.00 -1.94 -1.19", "S -1.68 0.97 -1.19", "Pt 1.75 -3.02 0.00", "Pt 3.49 0.00 0.00", "Pt 1.75 3.02 0.00", "Pt -3.49 0.00 0.00", "Pt -1.75 3.02 0.00", "Pt -1.75 -3.02 0.00"]}, {"charge": -1, "method": "HSE06", "net_spin_μB": 1, "structure": "One Ni lies on a site of Pt, with 6 S at 2.28 (×4) and 2.50 (×2) Å.", "largest_moments_μB": ["Ni 0.94", "S 0.11", "S 0.11"], "Bader_charges_e": ["Ni +0.82"], "one_electron_levels_in_the_gap_eV": {"HSE06": ["0.01: up, filled, 74% on S, 26% on Pt", "0.07: up, filled, 79% on S, 18% on Pt", "0.24 (×2): up, filled, 82% on S, 14% on Pt", "0.84: up, filled, 78% on S, 13% on Ni, 9% on Pt", "2.19: up, empty, 65% on S, 24% on Ni, 11% on Pt", "0.01 (×3): down, filled, 81% on S, 18% on Pt", "0.04: down, filled, 81% on S, 16% on Pt", "0.12: down, filled, 84% on S, 13% on Pt", "0.42: down, filled, 81% on S, 15% on Pt"], "r²SCAN+rVV10 with spin–orbit coupling": ["0.03 (×2): filled", "0.06 (×2): filled", "0.12 (×2): filled", "0.28: filled", "0.39: filled", "1.08: filled", "1.70: empty"]}, "charge_correction_eV": 0.82, "nearest_atoms": ["Ni 0.00 0.00 0.00", "S -0.03 1.97 1.16", "S 1.72 0.96 -1.16", "S -1.72 -0.96 1.16", "S 0.03 -1.97 -1.16", "S 1.84 -1.06 1.33", "S -1.84 1.06 -1.32", "Pt 1.75 3.02 0.00", "Pt -1.75 -3.02 0.00", "Pt 1.76 -3.03 0.03", "Pt 3.51 -0.01 0.03", "Pt -3.51 0.01 -0.03", "Pt -1.76 3.03 -0.03"]}, {"charge": -2, "method": "HSE06", "net_spin_μB": 2, "structure": "One Ni lies on a site of Pt, with 6 S at 2.44 Å.", "largest_moments_μB": ["Ni 1.52", "S 0.07", "S 0.07", "S 0.07", "S 0.07", "S 0.07", "S 0.07"], "Bader_charges_e": ["Ni +0.90"], "one_electron_levels_in_the_gap_eV": {"HSE06": ["0.05 (×3): up, filled, 81% on S, 18% on Pt", "0.35: up, filled, 88% on S, 9% on Pt", "0.44 (×2): up, filled, 75% on S, 21% on Pt", "1.12 (×2): up, filled, 78% on S, 13% on Ni, 9% on Pt", "0.05: down, filled, 74% on S, 26% on Pt", "0.15 (×2): down, filled, 82% on S, 14% on Pt", "0.44: down, filled, 89% on S, 8% on Pt", "0.53 (×2): down, filled, 75% on S, 20% on Pt, 5% on Ni"], "r²SCAN+rVV10 with spin–orbit coupling": ["0.10 (×2): filled", "0.13: filled", "0.25: filled", "0.29 (×2): filled", "0.37 (×2): filled", "0.42 (×2): filled", "0.50: filled", "0.57: filled", "1.35 (×2): filled"]}, "charge_correction_eV": 3.31, "nearest_atoms": ["Ni 0.00 0.00 0.00", "S 0.00 2.09 1.25", "S 1.81 1.05 -1.25", "S 1.81 -1.05 1.25", "S 0.00 -2.09 -1.25", "S -1.81 1.05 -1.25", "S -1.81 -1.05 1.25", "Pt -1.76 3.04 0.00", "Pt 3.51 0.00 0.00", "Pt -3.51 0.00 0.00", "Pt 1.76 -3.04 0.00", "Pt 1.76 3.04 0.00", "Pt -1.76 -3.04 0.00"]}], "lowest_neutral_shapes_of_the_search": [{"method": "r²SCAN+rVV10, roughly, in the small cell", "above_the_lowest_eV": 0.0, "net_spin_μB": 0, "structure": "One Ni lies on a site of Pt, with 6 S at 2.29 Å."}, {"method": "r²SCAN+rVV10, roughly, in the small cell", "above_the_lowest_eV": 0.99, "net_spin_μB": 2, "structure": "One Ni lies on a site of Pt, with 6 S at 2.27 (×4), 2.56 and 2.60 Å."}], "run_times": ["r²SCAN+rVV10 single point in our DFT code (36 atoms): 13 s on 4 vCPUs (AMD EPYC).", "r²SCAN+rVV10 rough relaxations of the search, up to eight in turn, in our DFT code, 20 runs (36 atoms): 37 to 1,204 s each on 4 vCPUs (AMD EPYC, Intel Xeon).", "relaxations with a learned potential, and not DFT (36 atoms): 10 s on one shared H100.", "relaxations with the learned potential PET-MAD, and not DFT (36 atoms): 71 s on 16 vCPUs (AMD EPYC).", "r²SCAN+rVV10 single point in our DFT code, 7 runs (75 atoms): 23 to 105 s each on 16 vCPUs (AMD EPYC, Intel Xeon).", "r²SCAN+rVV10 relaxation in our DFT code, 8 runs (75 atoms): 25 to 155 s each on 16 vCPUs (AMD EPYC, Intel Xeon).", "HSE06 single point in our DFT code (75 atoms): 12 s on one H200.", "HSE06 relaxation in our DFT code, 5 runs (75 atoms): 68 to 384 s each on 16 vCPUs (AMD EPYC, Intel Xeon).", "HSE06 relaxation in our DFT code, 7 runs (75 atoms): 9 to 16 s each on one H200.", "HSE06 search for a lower electronic state in our DFT code, 2 runs (75 atoms): 805 to 5,317 s each on 16 vCPUs (AMD EPYC, Intel Xeon).", "r²SCAN+rVV10 search for a lower electronic state in our DFT code, 5 runs (75 atoms): 112 to 525 s each on 16 vCPUs (AMD EPYC, Intel Xeon).", "screened hybrid single point in our DFT code (75 atoms): 20 s on one H200.", "screened hybrid single point with a search for a lower electronic state in our DFT code (75 atoms): 389 s on 32 vCPUs (AMD EPYC).", "rev-vdW-DF2 single point in our DFT code (75 atoms): 12 s on 16 vCPUs (AMD EPYC).", "rev-vdW-DF2 relaxation with a search for a lower electronic state in our DFT code, 5 runs (75 atoms): 40 to 93 s each on 16 vCPUs (AMD EPYC, Intel Xeon).", "r²SCAN+rVV10 spin–orbit single point in our DFT code (75 atoms): 12 s on one H200.", "r²SCAN+rVV10 spin–orbit single point with a search for a lower electronic state in our DFT code (75 atoms): 122 s on 32 vCPUs (AMD EPYC).", "HSE06 search for a lower electronic state in our DFT code, 4 runs (75 atoms): 23 to 28 s each on one H200.", "screened hybrid single point with a search for a lower electronic state in our DFT code, 4 runs (75 atoms): 26 to 60 s each on one H200.", "r²SCAN+rVV10 spin–orbit single point with a search for a lower electronic state in our DFT code, 4 runs (75 atoms): 13 to 19 s each on one H200."]}